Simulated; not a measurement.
{"formula": "KSbF4", "space_group": "Pmmn", "property": "lattice thermal conductivity", "of": {"temperature_K": 600}, "method": {"name": "the phonons' Boltzmann equation by relaxation times, with three-phonon and isotope scattering, and wave-like tunnelling between branches, on forces from r²SCAN", "program": "The DFT code and phono3py 4.13, with our own scripts for the force constants", "known_error": "In our tests near 300 K, some in PBEsol, crystals that were too anharmonic for this method or had imaginary modes came out at 0.3 to 4 times the measured value."}, "notes": ["An element's sites are numbered in the order in which the structure lists them.", "Wavevectors q are in the reciprocal axes of the conventional cell.", "The values leave out spin–orbit coupling.", "The remaining notes are on the crystal's structure and ground state.", "The gap of a halide in r²SCAN is typically 25 to 35% too narrow, by our tests."], "caution": "Some of these results are doubtful; see the notes after them.", "structure": {"origin_choice": 2, "cell": {"a": 11.538, "b": 16.164, "c": 4.542}, "sites": [["K", "4c", 0, 0, 0], ["K", "4e", 0.25, 0.1332, 0.3908], ["Sb", "4e", 0.25, 0.5958, 0.5718], ["Sb", "4f", 0.4998, 0.25, 0.9452], ["F", "4e", 0.25, 0.5398, 0.9524], ["F", "4f", 0.0787, 0.25, 0.3297], ["F", "8g", 0.0959, 0.651, 0.8104], ["F", "8g", 0.117, 0.1587, 0.8793], ["F", "8g", 0.1319, 0.5082, 0.482]], "relaxed_in": "r²SCAN", "starting_structure": "a measured one from the Crystallography Open Database"}, "values": {"conductivity_W_per_m_K": null}, "ground_state": {"method": "r²SCAN", "program": "dft", "energy_above_hull_meV_per_atom": 0, "magnetic_order": "none"}, "notes_on_the_results": {"notes": ["The conductivity isn't settled, since the fitted force constants give imaginary phonons, among them one of 12i cm⁻¹ at q = (1/2, 1/2, 1/2) (in the Brillouin zone of Pmmn), with 57% of its kinetic energy on F (37% on F3 and 11% on F1) and 39% on Sb (22% on Sb2 and 17% on Sb1), so the crystal may be unstable at 0 K in this method, though the error from the fit or the k-points can be as large in a soft mode.", "With the imaginary modes simply left out, phono3py gives 0.63 W/(m K) at 600 K, as a mean over directions, with principal values from 0.51 to 0.75. That is by relaxation times and tunnelling, and without four-phonon scattering. It may be far off, and counts as no value. In our test in DFT, five real crystals with modes of up to 110i cm⁻¹ came out at 0.3 to 1.9 times their measured conductivities.", "Its harmonic spectrum, by frozen waves, leaves it unsettled whether any mode is imaginary. The lowest came out at 8i cm⁻¹ at q = (1/2, 1/2, 1/2)."]}, "run_times": {"this_property": ["Drawing of randomly displaced supercells: 3 s on 4 vCPUs (AMD EPYC).", "r²SCAN single point, 40 runs: from 12 s (144 atoms, 1 k-point) to 1.7 min (240 atoms, 2 k-points) on 16 vCPUs, summing to 26 min.", "r²SCAN DFPT permittivity and Born charges with their ground state (48 atoms, 12 k-points, further k-points of its own for the field's response): 65 s on 16 vCPUs (Intel Xeon).", "phono3py, harmonic phonons, after a fit of force constants to given forces (48 atoms, 99 q-points): 3.4 min on 16 vCPUs (AMD EPYC).", "phono3py, phonon Boltzmann transport by relaxation times with three-phonon scattering, after a fit of force constants to given forces (48 atoms, 99 q-points): 6.9 min on 16 vCPUs (AMD EPYC).", "Together these used 9.9 vCPU-hours."]}}